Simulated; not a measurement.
{"material": "amorphous SiO₂/largely crystalline HfO₂ with an oxide layer of 75% Sn and 25% Nd", "family": "dipole layers between amorphous silica and largely crystalline hafnia", "design": {"dopant": "Sn", "codopant": "Nd", "share": 25}, "added_cations_1e14_per_cm2": {"Nd": 1.81, "Sn": 5.44}, "method": "Learned potentials made this structure. NEP89 quenched the two films, and PET-MAD relaxed them, and then, with every mass set to 25 u, melted the middle of the stack at 5000 K, held it at 3200 K for 4.5 ps, cooled it to 1400 K in 9 ps and then to 100 K, and relaxed it. r²SCAN in our DFT code at 500 eV (PAW, Γ point, dipole correction) then relaxed it for up to 12 steps, towards 0.12 eV/Å. Atoms tagged 0 stayed where the potentials put them, and those tagged 2 moved as one body. The undoped stacks' and crystalline oxides' values were calculated beforehand in our DFT code, with the same PAW files. A threshold shift is the vacuum step of a blank, which is the same stack with a layer of HfO₂, less this stack's. The learned potential is poor for open 4f shells, so it melted La in place of Nd, and only the DFT relaxation tells the two apart. There Nd is trivalent, with its 4f electrons held in the core, so their levels are left out of the gap.", "check_against_measurements": "This method missed its check: for six elements, differences between mean shifts were 0.32 V off, where 0.25 was allowed and predicting no change gives 0.44. That supports a large change's direction, and not its size. The other quantities are unchecked. No measured shift was compared for Nd. No measured shift was compared for Sn.", "limits": "There is no silicon channel, gate metal or fixed charge, and the layer was put at the interface by hand. The potentials have no explicit long-range electrostatics. PET-MAD's energies favour large dipoles more than r²SCAN's do, so it probably exaggerates differences between layers. The slab's free faces can set its gap. The melt's height is fixed by an assumed volume for each oxide, which the added thickness mostly repeats.", "note": "This is one small glass. Its step scatters from glass to glass by 0.6 to 1.2 V, depending on the layer, so only the mean of many is a prediction. A state's shares are as our DFT code divides it among the atoms, and another division would give other shares.", "caution": "Some of these results are doubtful; see the notes after them.", "zero_of_the_shifts": "The blank only adds HfO₂ to HfO₂, which should shift nothing, yet its vacuum step lies 0.26 ± 0.05 V from that of the stack with no layer, for an unknown cause. So the zero of these shifts is unsure by about that much, and those from the blank were mostly more negative than the measured ones. This layer's mean shift is negative from the blank and positive from the stack with no layer, so the calculation doesn't show which way it moves a threshold.", "threshold_shift_of_all_cells_V": {"mean": -0.174, "standard_error": 0.07, "cells": 122, "mean_from_the_stack_with_no_layer": 0.072}, "r2SCAN": {"vacuum_step_hafnia_less_silica_eV": -1.314, "slab_gap_eV": 2.154, "highest_filled_state_shares": {"O": 0.94, "Si": 0.0, "Hf": 0.05, "Sn": 0.0, "Nd": 0.0}, "lowest_empty_state_shares": {"O": 0.53, "Si": 0.05, "Hf": 0.01, "Sn": 0.4, "Nd": 0.0}, "threshold_shift_V": -0.294, "largest_force_left_eV_per_angstrom": 1.066, "dopants": {"Nd": {"effective_coordination_number": 4.74, "oxygen_bond_angstrom": 2.365, "share_of_its_oxygens_on_Si": 0.55, "share_of_its_oxygens_on_Hf": 0.45}, "Sn": {"effective_coordination_number": 4.82, "oxygen_bond_angstrom": 2.016, "share_of_its_oxygens_on_Si": 0.48, "share_of_its_oxygens_on_Hf": 0.56}}, "Si_O_Si_bridges": 40, "oxygens_on_one_Si": 16, "O_O_bonds": 0}, "structure_from_the_learned_potentials": {"cell_angstrom": [10.5, 10.5, 29.0], "elements": "O O O Si O Si O Si O O O Si Si O Si O Si O O Si O O O Si Si O O O Si Si O Si O Si O Si O Si O Si O O Si O Si O O O O Si O O O O O O O O O O Si O Si O Si O O O O O Si O Hf Hf O Hf O O O O O O Hf O Hf Hf O Hf O Hf O O O O O Hf Hf Hf O O Hf O Hf O O O O Hf Hf O O O Hf O O O Hf O O Hf O O O Hf O O O O O O Hf O Hf O O O Hf O O Hf O O Hf O O O O O Sn Nd O O Sn O Nd O O O Sn O O O Sn O O Sn Sn", "tags": "11101001101000111110100100000011100101010110010010110101001111001000111022211212212212111122111211121212112121212212112221222121211121221212122111111111111111111111111", "positions_angstrom": [[2.823, 5.729, 9.87], [3.602, 3.719, 11.751], [4.405, 0.373, 9.672], [3.048, 6.274, 8.352], [1.761, 9.493, 10.211], [3.704, 4.766, 5.886], [3.866, 1.414, 7.397], [5.14, 9.876, 10.75], [6.357, 2.931, 10.79], [5.513, 8.206, 5.272], [7.056, 5.47, 12.059], [8.765, 9.824, 6.204], [5.03, 0.634, 8.214], [2.208, 0.648, 5.448], [1.484, 8.999, 11.793], [4.264, 8.703, 11.375], [5.674, 7.604, 8.86], [8.419, 7.499, 10.604], [8.449, 1.802, 9.765], [8.962, 6.721, 6.396], [6.096, 9.04, 9.653], [8.94, 5.704, 7.675], [10.147, 10.12, 5.36], [0.216, 5.646, 15.685], [7.987, 1.631, 8.191], [7.657, 6.452, 5.425], [0.04, 3.918, 8.833], [5.44, 9.821, 7.322], [5.764, 9.775, 5.715], [8.961, 4.293, 8.472], [0.423, 2.47, 14.128], [3.945, 7.7, 12.615], [2.234, 3.208, 9.739], [3.611, 1.467, 5.796], [2.461, 5.691, 5.284], [5.82, 5.296, 13.093], [8.666, 0.412, 7.394], [7.963, 3.023, 10.794], [1.766, 6.825, 7.53], [0.748, 10.093, 9.046], [6.324, 6.992, 7.469], [8.248, 4.387, 9.912], [2.476, 4.424, 10.793], [6.371, 1.542, 8.264], [6.106, 6.777, 5.864], [4.425, 8.32, 14.071], [8.414, 3.063, 7.542], [5.112, 5.533, 5.46], [0.692, 1.212, 9.012], [1.471, 6.856, 5.921], [8.578, 10.086, 11.693], [9.829, 9.396, 9.423], [4.819, 0.511, 5.12], [1.291, 4.901, 11.795], [8.879, 8.308, 6.801], [6.07, 6.557, 10.018], [3.632, 4.993, 7.507], [3.628, 3.132, 5.474], [2.337, 7.756, 12.481], [8.547, 3.108, 12.318], [9.239, 8.89, 10.867], [6.561, 7.964, 12.36], [1.202, 9.896, 5.866], [1.726, 8.403, 5.387], [7.078, 6.894, 11.247], [1.096, 9.805, 7.471], [4.09, 7.516, 8.55], [7.354, 10.024, 5.388], [5.516, 3.706, 13.483], [0.219, 2.479, 11.237], [0.708, 2.667, 9.709], [10.402, 6.494, 5.654], [4.111, 9.395, 23.446], [9.368, 9.39, 23.458], [5.258, 0.642, 23.88], [2.877, 9.402, 19.678], [1.726, 2.539, 17.944], [0.332, 2.39, 22.062], [1.334, 0.282, 15.72], [5.583, 5.894, 22.061], [5.254, 4.145, 23.875], [1.08, 4.327, 16.185], [4.107, 5.892, 23.446], [8.114, 2.39, 21.875], [1.555, 2.227, 15.814], [1.449, 0.642, 22.344], [4.484, 2.412, 18.257], [8.48, 9.378, 19.738], [1.736, 8.879, 18.002], [8.227, 5.898, 19.795], [0.334, 9.392, 22.063], [8.109, 5.894, 21.874], [1.726, 0.633, 20.218], [6.89, 4.22, 20.262], [4.157, 0.597, 20.011], [1.444, 7.641, 22.34], [5.607, 4.189, 18.625], [2.932, 2.328, 19.684], [1.775, 7.686, 20.326], [2.818, 0.647, 23.819], [7.816, 9.712, 16.448], [0.011, 7.636, 23.873], [3.028, 6.014, 19.732], [5.253, 7.642, 23.877], [6.952, 9.432, 18.439], [6.945, 0.642, 20.278], [8.072, 0.642, 23.837], [5.679, 7.64, 18.423], [4.108, 2.392, 23.448], [4.325, 9.492, 17.985], [2.857, 5.889, 21.857], [9.426, 0.61, 19.65], [1.445, 4.14, 22.341], [2.862, 9.403, 21.858], [6.427, 0.723, 16.655], [5.589, 9.395, 22.066], [8.505, 2.335, 19.783], [4.235, 7.721, 19.858], [2.814, 4.143, 23.814], [9.366, 2.388, 23.458], [0.329, 5.889, 22.058], [6.277, 8.205, 16.369], [8.068, 7.643, 23.831], [6.699, 4.143, 22.357], [0.011, 4.139, 23.876], [10.086, 5.292, 14.235], [2.861, 2.39, 21.857], [6.255, 5.94, 14.511], [2.815, 7.644, 23.809], [9.374, 2.833, 17.663], [5.602, 0.661, 18.637], [9.332, 9.036, 17.58], [9.363, 5.888, 23.457], [8.716, 0.971, 15.555], [8.068, 4.141, 23.831], [8.118, 9.4, 21.876], [0.473, 4.133, 18.303], [0.015, 0.639, 23.878], [9.461, 4.251, 19.755], [6.703, 0.643, 22.361], [1.47, 5.95, 18.426], [5.588, 2.392, 22.067], [6.698, 7.643, 22.358], [1.594, 4.0, 20.137], [6.262, 3.732, 16.42], [3.391, 2.348, 15.217], [6.968, 7.631, 20.221], [6.94, 5.922, 18.293], [4.423, 4.105, 15.494], [2.679, 9.102, 15.892], [10.487, 8.369, 11.789], [4.104, 4.201, 19.974], [6.438, 7.91, 14.379], [9.528, 7.488, 19.575], [9.834, 0.326, 13.455], [8.078, 9.012, 14.592], [4.5, 6.153, 12.561], [5.382, 0.463, 11.997], [10.428, 3.842, 12.783], [9.768, 5.791, 17.092], [4.446, 5.919, 18.111], [0.96, 7.139, 15.844], [7.713, 2.37, 16.564], [6.98, 2.403, 18.512], [1.492, 10.222, 12.827], [4.979, 2.401, 11.987], [0.241, 7.547, 17.876]]}, "structure_after_r2SCAN": {"cell_angstrom": [10.5, 10.5, 29.0], "elements": "O O O Si O Si O Si O O O Si Si O Si O Si O O Si O O O Si Si O O O Si Si O Si O Si O Si O Si O Si O O Si O Si O O O O Si O O O O O O O O O O Si O Si O Si O O O O O Si O Hf Hf O Hf O O O O O O Hf O Hf Hf O Hf O Hf O O O O O Hf Hf Hf O O Hf O Hf O O O O Hf Hf O O O Hf O O O Hf O O Hf O O O Hf O O O O O O Hf O Hf O O O Hf O O Hf O O Hf O O O O O Sn Nd O O Sn O Nd O O O Sn O O O Sn O O Sn Sn", "tags": "11101001101000111110100100000011100101010110010010110101001111001000111022211212212212111122111211121212112121212212112221222121211121221212122111111111111111111111111", "positions_angstrom": [[2.808, 5.715, 9.852], [3.716, 3.698, 11.603], [4.45, 0.368, 9.694], [3.048, 6.274, 8.352], [1.725, 9.398, 10.097], [3.704, 4.766, 5.886], [3.866, 1.414, 7.397], [5.146, 9.795, 10.73], [6.358, 2.868, 10.767], [5.513, 8.206, 5.272], [7.0, 5.481, 12.089], [8.765, 9.824, 6.204], [5.03, 0.634, 8.214], [2.208, 0.648, 5.448], [1.488, 9.062, 11.702], [4.141, 8.667, 11.256], [5.671, 7.567, 8.84], [8.459, 7.453, 10.689], [8.475, 1.806, 9.753], [8.962, 6.721, 6.396], [6.111, 8.97, 9.655], [8.94, 5.704, 7.675], [10.147, 10.12, 5.36], [0.246, 5.666, 15.501], [7.987, 1.631, 8.191], [7.657, 6.452, 5.425], [0.04, 3.918, 8.833], [5.44, 9.821, 7.322], [5.764, 9.775, 5.715], [8.961, 4.293, 8.472], [0.427, 2.476, 14.005], [3.804, 7.626, 12.447], [2.223, 3.152, 9.718], [3.611, 1.467, 5.796], [2.461, 5.691, 5.284], [5.596, 5.149, 12.83], [8.666, 0.412, 7.394], [7.951, 3.005, 10.767], [1.766, 6.825, 7.53], [0.691, 10.056, 9.007], [6.324, 6.992, 7.469], [8.247, 4.386, 9.921], [2.51, 4.384, 10.734], [6.371, 1.542, 8.264], [6.106, 6.777, 5.864], [4.319, 8.187, 13.923], [8.414, 3.063, 7.542], [5.112, 5.533, 5.46], [0.631, 1.176, 9.022], [1.471, 6.856, 5.921], [8.367, 10.139, 11.569], [9.769, 9.366, 9.401], [4.819, 0.511, 5.12], [1.351, 4.849, 11.772], [8.879, 8.308, 6.801], [6.106, 6.472, 9.947], [3.632, 4.993, 7.507], [3.628, 3.132, 5.474], [2.199, 7.725, 12.362], [8.559, 3.094, 12.287], [9.126, 8.943, 10.846], [6.424, 7.935, 12.224], [1.202, 9.896, 5.866], [1.726, 8.403, 5.387], [7.063, 6.85, 11.189], [1.096, 9.805, 7.471], [4.09, 7.516, 8.55], [7.354, 10.024, 5.388], [5.535, 3.579, 13.328], [0.215, 2.438, 11.224], [0.693, 2.64, 9.677], [10.402, 6.494, 5.654], [4.312, 9.24, 23.154], [9.568, 9.236, 23.166], [5.458, 0.488, 23.588], [3.032, 9.303, 19.389], [1.958, 2.527, 17.669], [0.532, 2.236, 21.77], [1.943, 0.434, 15.505], [5.784, 5.739, 21.769], [5.454, 3.99, 23.584], [1.208, 4.414, 15.926], [4.308, 5.737, 23.154], [8.314, 2.236, 21.584], [1.727, 2.342, 15.574], [1.649, 0.488, 22.052], [4.718, 2.218, 17.925], [8.636, 9.263, 19.459], [1.824, 8.832, 17.796], [8.43, 5.737, 19.517], [0.535, 9.237, 21.771], [8.309, 5.739, 21.583], [1.934, 0.499, 19.882], [7.137, 4.016, 19.98], [4.386, 0.475, 19.748], [1.644, 7.486, 22.048], [5.903, 3.902, 18.328], [3.149, 2.18, 19.381], [2.005, 7.54, 20.036], [3.018, 0.492, 23.527], [8.01, 9.5, 16.097], [0.211, 7.482, 23.582], [3.092, 5.764, 19.504], [5.454, 7.488, 23.585], [7.097, 9.255, 18.113], [7.164, 0.48, 19.957], [8.272, 0.488, 23.545], [5.999, 7.481, 18.089], [4.309, 2.237, 23.156], [4.403, 9.471, 17.677], [3.057, 5.734, 21.565], [9.646, 0.461, 19.339], [1.645, 3.986, 22.049], [3.063, 9.248, 21.567], [6.659, 0.565, 16.325], [5.789, 9.24, 21.775], [8.704, 2.139, 19.573], [4.382, 7.292, 19.174], [3.014, 3.989, 23.523], [9.566, 2.233, 23.166], [0.529, 5.734, 21.766], [6.25, 8.041, 16.133], [8.269, 7.488, 23.54], [6.9, 3.988, 22.066], [0.211, 3.984, 23.584], [10.022, 5.313, 14.098], [3.062, 2.235, 21.566], [5.751, 5.755, 14.383], [3.015, 7.49, 23.517], [9.762, 2.692, 17.038], [5.766, 0.48, 18.305], [9.459, 8.893, 17.336], [9.563, 5.734, 23.165], [8.899, 0.653, 15.139], [8.268, 3.987, 23.54], [8.318, 9.245, 21.584], [0.642, 4.048, 17.993], [0.215, 0.485, 23.587], [9.627, 4.054, 19.387], [6.904, 0.489, 22.069], [1.621, 5.857, 18.147], [5.788, 2.238, 21.776], [6.899, 7.489, 22.066], [1.82, 3.916, 19.853], [6.63, 3.591, 16.147], [3.476, 2.948, 14.93], [7.165, 7.486, 19.906], [7.043, 5.733, 18.053], [4.91, 4.175, 15.459], [2.855, 9.017, 15.764], [10.39, 8.712, 11.881], [4.363, 4.098, 19.595], [6.316, 7.742, 14.186], [9.699, 7.36, 19.367], [9.981, 0.481, 12.989], [8.103, 8.537, 14.399], [4.356, 6.088, 12.296], [5.399, 0.329, 12.02], [10.425, 3.884, 12.713], [9.833, 5.745, 16.94], [4.617, 5.224, 17.148], [0.999, 7.146, 15.661], [8.03, 2.136, 16.205], [7.307, 2.227, 18.156], [1.674, 10.356, 12.622], [4.944, 2.245, 11.876], [0.393, 7.462, 17.685]]}, "notes_on_the_results": {"known_limit": "Where our DFT code holds a lanthanide's 4f shell in the core, it uses pslibrary's PAW files with an added f projector. That projector was set by agreement with VASP, so a repeat in VASP isn't wholly independent. "}, "run_times": ["melt and quench of 2 cells with the learned potential PET-MAD, 64 runs (167 atoms): 2,183 to 5,127 s each on 4 vCPUs (AMD EPYC, Intel Xeon).", "r²SCAN relaxation in our DFT code, 128 runs (167 atoms): 126 to 1,354 s each on 16 vCPUs (AMD EPYC, Intel Xeon).", "HSE06 single point in our DFT code, 3 runs (167 atoms): 932 to 1,155 s each on 16 vCPUs (Intel Xeon)."]}